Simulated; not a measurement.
{"film": "amorphous Nb₂O₅", "gas": "HF", "bond": "Nb–O", "reaction": "Nb–O + HF → Nb–F + H–O", "method": "Plane-wave PAW DFT in VASP 6.6.1, at Γ, in fixed periodic cells with one molecule and no spin. The learned potential PET-MAD, with D3(BJ), proposed paths from each bond's roomiest sides, chose the bonds that DFT repeats, and chose the optimiser's steps. r²SCAN+rVV10 converged every minimum and saddle on its own forces at 400 eV, and relaxed down both sides of each saddle. Vibrations, and the energies that an outcome or a doubt quotes, are also at those settings. The other energies are single points at those structures, at 600 eV and with harder PAW datasets for most non-metals, in r²SCAN+rVV10, r²SCAN, rev-vdW-DF2 and PBE0-D3(BJ), of which the last three may prefer other structures. The top and the products were also tried as a triplet and with opposed spins, in r²SCAN+rVV10.", "cells": "The film is modelled by 6 periodic cells, with no surface, which were chosen from 8 for a low energy and a wide gap. First the learned potential PET-MAD-S 1.6 quenched them from the melt at a median of about 60 K/ps, with springs to keep hot anions from pairing. r²SCAN, in an earlier build of our DFT code, then aged each by keeping whichever of over 100 local disturbances lowered it, and r²SCAN+rVV10 relaxed it to zero stress. This record uses 3 of them, with their atoms relaxed again in VASP.", "atoms_in_a_cell": {"Nb": 30, "O": 75}, "check_against_measurements": "These reactions missed our check against the literature, which is thin, and covers only H₂O and H₂ at Si–O, Ge–O, Si–Si and Si–N. With zero-point energies, r²SCAN+rVV10's lowest energies of reaction were 0.5 to 1.6 eV under four measured enthalpies, in silica, a sodium silicate and amorphous silicon, with one sign right. That mean error of 1.1 eV, or 530% of their size, misses both our first mark of 35% and the looser 0.3 eV that replaced it. Looking afterwards, we found each measured value between our lowest and typical ones, so these quickly made cells' most strained bonds are probably weaker than those that such measurements see. Only two of three measured orders were right, as H₂ came out harder to free from silicon than from its nitride. Two barriers met their mark of 25% on average, which says little: H₂'s release from silicon was 36% too high, and SiO₂'s typical barrier for H₂O matched a value that a model only extrapolates from the growth of cracks.", "known_errors": "In 14 such reactions of small molecules, all four functionals put the top too low against CCSD(T), by 0.16 to 0.23 eV on average (12 to 18%). So their agreement doesn't bound the error, and a rate may be 10³ to 10⁴ times too high at 25 °C, though tunnelling would raise the true one. Their energies of reaction were 0.03 to 0.05 eV off (4 to 8%). At 26 bonds in films, none of them a sulphide or selenide, our second DFT code agreed in r²SCAN+rVV10 to about 0.01 eV (1 to 2%). So did a 2×2×2 mesh, but for In₂O₃ and silicon's Si–Si, where it was 0.05 to 0.08 eV higher (3 to 13%). The search can miss the molecule's lowest pose near a bond, which leaves a barrier too low. The rest is by the learned potential. In a cell twice as wide, tops moved by 0.05 eV on average (3%) and products by 0.08 eV (13%), mostly down. The choice of random bonds leaves a typical value unsure by about 0.2 eV (11% of a top, and 27% of an energy of reaction), and a lowest value depends on these cells' few most strained bonds. The search is less sure in a film with a metal. In three of six such cases, twice the effort found a top or products 0.3 to 0.4 eV lower (about half the lowest values' mean size). It moved medians by up to 0.4 eV (45% of their mean size) for H₂O, and by up to 1.9 eV (160%) for HBr in Al₂O₃, so a large molecule's typical values in a dense film mean little.", "definitions": "The molecule H–Y splits across one of the film's bonds M–X, to give M–Y and X–H. Here M is Nb, X is O, and Y is the molecule's F. At a metal, Y usually ends among several cations, of which M is only one and needn't be the nearest, so a film's different bonds can give much the same products. Energies over the free gas include the strain of making room in a cell of fixed volume, which a surface would spare, and which can outweigh the bonds' own energies in a dense film or for a large molecule. The molecule reacts alone, inside the film. A second molecule, a surface, a charge or a radical can lower the barrier greatly. Other reactions, as where H goes to an atom that isn't bonded to M, weren't searched, and may be easier or end lower. These products too may lie lower once they have moved further apart. The top is the path's highest saddle, and the barrier counts from the lowest minimum found before it, which is usually the intact molecule near the bond or bound to M. Its way through the film to that minimum isn't included, and may be the slower step. The potential also proposed other forms of the molecule and of the products near the path's two ends, and the ways between those and the path weren't followed. The energy of reaction is that of the products' lowest form found. Where the film relaxed lower once the gas was taken away, energies count from that. Rates are for one bond, by harmonic transition-state theory, with no tunnelling or back reaction. Only the molecule, M, X and X's own H vibrate, none more softly than 60 cm⁻¹. A prefactor goes with the barrier as given, and so holds the zero-point term. The rate at 1 bar is the rate once there times the chance that a molecule is there, in equilibrium with an ideal gas, and free energies have each gas at 1 bar. The film needn't last at these temperatures.", "search": "The cells have 515 such bonds. The potential searched 24 at random, and 24 more whose tops or products were their cell's lowest in a quicker look at the rest. At the random ones it found a saddle at 11, the molecule splitting at another bond first at 7, products that didn't last at 3, the molecule falling apart once it was put there at 2 and no path at 1. Those counts aren't DFT's.", "summary_eV": {"the lowest top over the free gas": {"note": "Of the 6 bonds studied, the molecule splits at another bond first at 1, falls apart from a start with the bond already open at 1 and falls apart with no barrier once it's put there at 1. The lowest start from which it falls apart lies about 0.8 eV under the free gas, in r²SCAN+rVV10. By the potential, the molecule splits at another bond first at 7 of 24 random bonds, so it may have easier ways to react."}, "the barrier at the bond with the lowest top": {"note": "Of the 6 bonds studied, the molecule splits at another bond first at 1, falls apart from a start with the bond already open at 1 and falls apart with no barrier once it's put there at 1. By the potential, the molecule splits at another bond first at 7 of 24 random bonds, so it may have easier ways to react."}, "the lowest energy of reaction": {"r²SCAN+rVV10": -1.71, "r²SCAN": -1.5, "rev-vdW-DF2": -1.37, "PBE0-D3(BJ)": -1.54, "note": "M and X stay bonded."}, "a typical top over the free gas": {"r²SCAN+rVV10": 0.21, "r²SCAN": 0.42, "rev-vdW-DF2": 0.3, "PBE0-D3(BJ)": 0.59, "note": "It's over 3 bonds. The potential found a path of this reaction's own at only 13 of 24 random bonds. M and X stay bonded at 3 of them. A doubt at one of them: The path's stretches weren't all joined by saddles' own descents, so it may have a further hump."}, "a typical barrier": {"note": "None is given at a metal, where it would mostly measure dragging a bound molecule from another cation to a crowded bond."}, "a typical energy of reaction": {"r²SCAN+rVV10": -0.5, "r²SCAN": -0.3, "rev-vdW-DF2": -0.32, "PBE0-D3(BJ)": -0.18, "note": "It's over 3 bonds. The potential found a path of this reaction's own at only 13 of 24 random bonds. M and X stay bonded at 3 of them."}}, "methods_agree_on": {"the sign of the lowest energy of reaction": true, "the sign of a typical energy of reaction": true, "the order of the bonds' tops": true, "the order of their energies of reaction": true}, "bonds": [{"cell": 2, "atoms_M_and_X": [3, 61], "chosen_for": "low products", "outcome": "By the potential, the molecule splits at another bond first, so only these products are given, as DFT relaxed them from the potential's. M and X stay bonded in the products.", "over_the_free_gas_and_the_bare_film_eV": {"products": {"r²SCAN+rVV10": -1.71, "r²SCAN": -1.5, "rev-vdW-DF2": -1.37, "PBE0-D3(BJ)": -1.54}}, "r²SCAN+rVV10": {"zero-point_energies_to_add_eV": {"products": 0.11}, "bare_film": {"M's_neighbours_Å": "O 1.84, O 1.86, O 1.88, O 1.88, O 2.49", "X's_neighbours_Å": "Nb 1.88, Nb 2.03", "angles_at_X_from_M_degrees": [99], "distances_Å": {"M–X": 1.88}, "Bader_charges": {"M": 2.7, "X": -1.07}, "gap_at_Γ_eV": {"r²SCAN+rVV10": 3.1, "PBE0-D3(BJ)": 4.87}}, "products": {"distances_Å": {"M–X": 2.12, "M–Y": 1.98, "Y–H": 2.22, "X–H": 1.01}, "Bader_charges": {"M": 2.8, "X": -1.27, "Y": -0.71, "H": 0.69}, "Y's_neighbours_Å": "Nb 1.98, Nb 2.08", "other_bonds_changed": {"made": {"Nb–F(Y)": 1}}, "gap_at_Γ_eV": {"r²SCAN+rVV10": 3.13, "PBE0-D3(BJ)": 4.91}}, "atoms_about_M_in_the_products_Å": "Nb(M) 0.00 0.00 0.00; O 1.05 -0.24 1.46; O 0.01 -1.67 -0.75; O -1.71 0.30 0.75; F(Y) 1.34 0.65 -1.30; O(X) -0.64 1.81 -0.90; O -0.34 2.16 1.62; H(H) 0.02 2.44 -1.32; O 2.74 -1.22 -0.69; Nb -2.28 2.25 0.19; O 2.57 1.95 0.79; Nb 2.75 -0.17 -2.59; O 1.66 -1.70 -2.94; O -3.10 1.83 -1.51; O 1.28 0.77 -3.74; O 1.00 3.39 -2.17; O 3.49 1.59 -1.85; Nb 0.96 2.53 -4.01; O -0.98 2.82 -3.95", "rates": {"25 °C": {"free_energy_of_reaction_eV": -1.17}, "400 °C": {"free_energy_of_reaction_eV": -0.57}, "900 °C": {"free_energy_of_reaction_eV": 0.22}}}}, {"cell": 2, "atoms_M_and_X": [7, 61], "chosen_for": "a low top", "outcome": "With the bond already open, the molecule falls apart. It was let go from a structure that the potential had relaxed with the molecule held together, which is no minimum, and which r²SCAN+rVV10 at 400 eV puts about 0.7 eV under the free gas. In the settled film from which these energies count, M and X have parted with no gas.", "over_the_free_gas_and_the_bare_film_eV": {"products": {"r²SCAN+rVV10": -1.52, "r²SCAN": -1.32, "rev-vdW-DF2": -1.25, "PBE0-D3(BJ)": -1.35}}, "r²SCAN+rVV10": {"zero-point_energies_to_add_eV": {"products": 0.09}, "film_relaxed_lower_by_eV": 0.16, "bare_film": {"M's_neighbours_Å": "O 1.92, O 1.97, O 1.97, O 1.97, O 2.02, O 2.15", "X's_neighbours_Å": "Nb 1.79, Nb 2.09", "angles_at_X_from_M_degrees": [55, 167], "distances_Å": {"M–X": 3.99}, "Bader_charges": {"M": 2.81, "X": -1.05}, "gap_at_Γ_eV": {"r²SCAN+rVV10": 3.06, "PBE0-D3(BJ)": 4.87}}, "products": {"distances_Å": {"M–X": 3.75, "M–Y": 1.89, "Y–H": 2.0, "X–H": 0.98}, "Bader_charges": {"M": 2.92, "X": -1.24, "Y": -0.67, "H": 0.68}, "Y's_neighbours_Å": "Nb 1.89", "other_bonds_changed": {"made": {"Nb–O": 1, "Nb–O(X)": 1}, "parted": {"Nb–O": 1}}, "gap_at_Γ_eV": {"r²SCAN+rVV10": 3.1, "PBE0-D3(BJ)": 4.87}}, "atoms_about_M_in_the_products_Å": "Nb(M) 0.00 0.00 0.00; F(Y) 1.44 0.54 -1.09; O -0.90 -0.33 -1.68; O -0.47 1.91 0.20; O 0.47 -1.96 -0.14; O -0.37 0.11 2.04; O -1.84 -0.87 0.45; O 1.84 -0.49 1.26; Nb 2.17 -2.54 0.26; H(H) 3.02 -0.66 -1.31; O(X) 3.17 -1.63 -1.18; O 2.78 2.98 -0.23; O 3.39 1.15 -2.41; O 3.67 -2.28 1.52; O 2.27 -4.17 -0.54; O 4.80 -0.12 0.57; Nb 3.14 0.25 -4.13; O 3.45 -1.50 -3.74; O 5.63 -0.68 -1.92; Nb 4.85 -2.41 -2.57; O 4.91 -3.50 -0.77", "rates": {"25 °C": {"free_energy_of_reaction_eV": -1.02}, "400 °C": {"free_energy_of_reaction_eV": -0.47}, "900 °C": {"free_energy_of_reaction_eV": 0.23}}}}, {"cell": 2, "atoms_M_and_X": [22, 65], "chosen_for": "being typical", "no_result": "r²SCAN+rVV10 gave no result here. The products fell back."}, {"cell": 2, "atoms_M_and_X": [28, 48], "chosen_for": "being typical", "outcome": "The path has one saddle. The molecule rests on another atom than M, and the barrier includes its move from there, where it may split more easily. M and X stay bonded in the products.", "over_the_free_gas_and_the_bare_film_eV": {"before the top": {"r²SCAN+rVV10": -0.5, "r²SCAN": -0.3, "rev-vdW-DF2": -0.34, "PBE0-D3(BJ)": -0.26}, "top": {"r²SCAN+rVV10": 0.11, "r²SCAN": 0.31, "rev-vdW-DF2": 0.24, "PBE0-D3(BJ)": 0.39}, "products": {"r²SCAN+rVV10": -0.09, "r²SCAN": 0.11, "rev-vdW-DF2": 0.07, "PBE0-D3(BJ)": 0.21}}, "barrier_eV": {"r²SCAN+rVV10": 0.61, "r²SCAN": 0.61, "rev-vdW-DF2": 0.58, "PBE0-D3(BJ)": 0.66}, "r²SCAN+rVV10": {"zero-point_energies_to_add_eV": {"before the top": 0.06, "top": 0.01, "products": 0.12}, "top's_imaginary_wavenumber_with_the_rest_of_the_film_held_per_cm": 282, "bare_film": {"M's_neighbours_Å": "O 1.84, O 1.90, O 1.98, O 1.99, O 2.15, O 2.19", "X's_neighbours_Å": "Nb 1.90, Nb 2.15, Nb 2.27", "angles_at_X_from_M_degrees": [106, 131], "distances_Å": {"M–X": 1.9}, "Bader_charges": {"M": 2.82, "X": -1.2}, "gap_at_Γ_eV": {"r²SCAN+rVV10": 3.1, "PBE0-D3(BJ)": 4.87}}, "before the top": {"distances_Å": {"M–X": 1.94, "M–Y": 3.48, "Y–H": 0.97, "X–H": 1.65}, "Bader_charges": {"M": 2.82, "X": -1.24, "Y": -0.8, "H": 0.76}, "Y's_neighbours_Å": "H 0.97, Nb 2.48", "other_bonds_changed": {"made": {"Nb–F(Y)": 1}}, "gap_at_Γ_eV": {"r²SCAN+rVV10": 3.11, "PBE0-D3(BJ)": 4.88}}, "top": {"distances_Å": {"M–X": 2.08, "M–Y": 2.29, "Y–H": 1.18, "X–H": 1.18}, "Bader_charges": {"M": 2.84, "X": -1.28, "Y": -0.74, "H": 0.67}, "gap_at_Γ_eV": {"r²SCAN+rVV10": 3.13, "PBE0-D3(BJ)": 4.9}}, "products": {"distances_Å": {"M–X": 2.16, "M–Y": 1.98, "Y–H": 1.76, "X–H": 0.99}, "Bader_charges": {"M": 2.88, "X": -1.3, "Y": -0.7, "H": 0.68}, "Y's_neighbours_Å": "Nb 1.98", "gap_at_Γ_eV": {"r²SCAN+rVV10": 3.14, "PBE0-D3(BJ)": 4.91}}, "atoms_about_M_at_the_top_Å": "Nb(M) 0.00 0.00 0.00; O -0.04 -0.83 1.62; O -1.31 1.48 0.12; O 1.94 -0.59 -0.08; O(X) -0.49 -1.32 -1.52; O 1.21 1.72 0.27; H(H) -1.51 -1.34 -0.95; O 0.28 1.02 -1.98; F(Y) -2.06 -0.98 0.03; O -0.35 -3.32 0.37; Nb -0.63 -0.06 -3.39; O -2.40 0.30 -2.66; O 1.85 -2.89 -1.18; Nb -0.06 -3.48 -1.61; O 1.09 -0.78 -3.81; O -4.27 0.42 -0.80; O -1.87 -3.55 -2.28; O 0.62 -3.28 -3.39; O -4.70 -1.85 1.06", "rates": {"25 °C": {"log10_prefactor_per_s": 13.3, "log10_rate_once_there_per_s": 3.0, "log10_rate_at_1_bar_per_s": 2.9, "its_range_over_the_methods": [-1.1, 2.9], "free_energy_of_reaction_eV": 0.45}, "400 °C": {"log10_prefactor_per_s": 12.8, "log10_rate_once_there_per_s": 8.2, "log10_rate_at_1_bar_per_s": 4.5, "its_range_over_the_methods": [2.3, 4.5], "free_energy_of_reaction_eV": 1.03}, "900 °C": {"log10_prefactor_per_s": 12.6, "log10_rate_once_there_per_s": 10.0, "log10_rate_at_1_bar_per_s": 4.9, "its_range_over_the_methods": [3.6, 4.9], "free_energy_of_reaction_eV": 1.78}}}}, {"cell": 3, "atoms_M_and_X": [13, 50], "chosen_for": "being typical", "outcome": "The path has one saddle. The barrier counts from another minimum of the molecule's, which lies 0.64 eV under the path's start. M and X stay bonded in the products.", "over_the_free_gas_and_the_bare_film_eV": {"before the top": {"r²SCAN+rVV10": -0.6, "r²SCAN": -0.42, "rev-vdW-DF2": -0.48, "PBE0-D3(BJ)": -0.44}, "top": {"r²SCAN+rVV10": 0.33, "r²SCAN": 0.54, "rev-vdW-DF2": 0.38, "PBE0-D3(BJ)": 0.81}, "products": {"r²SCAN+rVV10": -0.53, "r²SCAN": -0.33, "rev-vdW-DF2": -0.36, "PBE0-D3(BJ)": -0.17}}, "barrier_eV": {"r²SCAN+rVV10": 0.93, "r²SCAN": 0.96, "rev-vdW-DF2": 0.86, "PBE0-D3(BJ)": 1.25}, "r²SCAN+rVV10": {"zero-point_energies_to_add_eV": {"before the top": 0.07, "top": -0.04, "products": 0.11}, "top's_imaginary_wavenumber_with_the_rest_of_the_film_held_per_cm": 1206, "bare_film": {"M's_neighbours_Å": "O 1.83, O 1.89, O 1.91, O 1.97, O 2.01", "X's_neighbours_Å": "Nb 1.83, Nb 2.00", "angles_at_X_from_M_degrees": [136], "distances_Å": {"M–X": 1.83}, "Bader_charges": {"M": 2.83, "X": -1.1}, "gap_at_Γ_eV": {"r²SCAN+rVV10": 3.3, "PBE0-D3(BJ)": 5.09}}, "before the top": {"distances_Å": {"M–X": 1.83, "M–Y": 4.32, "Y–H": 0.96, "X–H": 3.98}, "Bader_charges": {"M": 2.83, "X": -1.1, "Y": -0.8, "H": 0.75}, "Y's_neighbours_Å": "H 0.96", "gap_at_Γ_eV": {"r²SCAN+rVV10": 3.29, "PBE0-D3(BJ)": 5.08}}, "top": {"distances_Å": {"M–X": 2.02, "M–Y": 2.2, "Y–H": 2.37, "X–H": 1.31}, "Bader_charges": {"M": 2.85, "X": -1.21, "Y": -0.72, "H": 0.65}, "other_bonds_changed": {"made": {"Nb–F(Y)": 1}}, "gap_at_Γ_eV": {"r²SCAN+rVV10": 3.05, "PBE0-D3(BJ)": 4.82}}, "products": {"distances_Å": {"M–X": 2.07, "M–Y": 2.17, "Y–H": 2.34, "X–H": 0.99}, "Bader_charges": {"M": 2.85, "X": -1.28, "Y": -0.72, "H": 0.68}, "Y's_neighbours_Å": "Nb 2.08, Nb 2.17", "other_bonds_changed": {"made": {"Nb–F(Y)": 1}}, "gap_at_Γ_eV": {"r²SCAN+rVV10": 3.12, "PBE0-D3(BJ)": 4.89}}, "atoms_about_M_at_the_top_Å": "Nb(M) 0.00 0.00 0.00; O -1.18 -1.40 0.24; O -1.16 1.34 0.67; O 0.88 0.35 1.77; O 1.31 -1.53 0.21; O(X) 1.11 0.82 -1.48; F(Y) -0.93 -0.59 -1.91; H(H) 0.86 0.72 -2.76; O 1.60 2.75 0.42; Nb -1.62 -2.48 -1.42; O -1.30 2.19 -2.30; Nb 2.29 2.50 -1.28; O 1.69 -1.85 -2.74; O 0.65 0.98 -3.93; O 1.21 3.36 -2.46; O -1.55 -2.40 -3.39; O 3.70 1.52 -2.31; Nb -0.12 3.00 -3.87", "rates": {"25 °C": {"log10_prefactor_per_s": 13.7, "log10_rate_once_there_per_s": -2.0, "log10_rate_at_1_bar_per_s": -2.0, "its_range_over_the_methods": [-7.8, -0.9], "free_energy_of_reaction_eV": 0.0}, "400 °C": {"log10_prefactor_per_s": 12.7, "log10_rate_once_there_per_s": 5.7, "log10_rate_at_1_bar_per_s": 3.1, "its_range_over_the_methods": [-0.5, 3.1], "free_energy_of_reaction_eV": 0.59}, "900 °C": {"log10_prefactor_per_s": 12.4, "log10_rate_once_there_per_s": 8.4, "log10_rate_at_1_bar_per_s": 4.2, "its_range_over_the_methods": [2.1, 4.2], "free_energy_of_reaction_eV": 1.35}}}, "doubts": ["Some of these results are doubtful; see the notes after them."], "notes_on_the_results": {"doubts": ["The path's stretches weren't all joined by saddles' own descents, so it may have a further hump."]}}, {"cell": 3, "atoms_M_and_X": [24, 67], "chosen_for": "being typical", "outcome": "The path has one saddle. The molecule rests on another atom than M, and the barrier includes its move from there, where it may split more easily. M and X stay bonded in the products.", "over_the_free_gas_and_the_bare_film_eV": {"before the top": {"r²SCAN+rVV10": -0.86, "r²SCAN": -0.67, "rev-vdW-DF2": -0.74, "PBE0-D3(BJ)": -0.61}, "top": {"r²SCAN+rVV10": 0.2, "r²SCAN": 0.4, "rev-vdW-DF2": 0.29, "PBE0-D3(BJ)": 0.58}, "products": {"r²SCAN+rVV10": -0.88, "r²SCAN": -0.67, "rev-vdW-DF2": -0.67, "PBE0-D3(BJ)": -0.57}}, "barrier_eV": {"r²SCAN+rVV10": 1.06, "r²SCAN": 1.07, "rev-vdW-DF2": 1.03, "PBE0-D3(BJ)": 1.18}, "r²SCAN+rVV10": {"zero-point_energies_to_add_eV": {"before the top": 0.03, "top": -0.02, "products": 0.1}, "top's_imaginary_wavenumber_with_the_rest_of_the_film_held_per_cm": 463, "bare_film": {"M's_neighbours_Å": "O 1.79, O 1.93, O 1.97, O 2.00, O 2.07, O 2.34", "X's_neighbours_Å": "Nb 1.87, Nb 2.00", "angles_at_X_from_M_degrees": [163], "distances_Å": {"M–X": 2.0}, "Bader_charges": {"M": 2.87, "X": -1.13}, "gap_at_Γ_eV": {"r²SCAN+rVV10": 3.3, "PBE0-D3(BJ)": 5.09}}, "before the top": {"distances_Å": {"M–X": 2.03, "M–Y": 3.45, "Y–H": 1.04, "X–H": 4.15}, "Bader_charges": {"M": 2.88, "X": -1.13, "Y": -0.8, "H": 0.73}, "Y's_neighbours_Å": "H 1.04, Nb 2.41", "other_bonds_changed": {"made": {"Nb–F(Y)": 1, "Nb–O": 1}}, "gap_at_Γ_eV": {"r²SCAN+rVV10": 3.31, "PBE0-D3(BJ)": 5.1}}, "top": {"distances_Å": {"M–X": 2.23, "M–Y": 2.71, "Y–H": 1.18, "X–H": 1.23}, "Bader_charges": {"M": 2.83, "X": -1.23, "Y": -0.76, "H": 0.68}, "other_bonds_changed": {"made": {"Nb–F(Y)": 1, "Nb–O": 2}}, "gap_at_Γ_eV": {"r²SCAN+rVV10": 3.1, "PBE0-D3(BJ)": 4.88}}, "products": {"distances_Å": {"M–X": 2.26, "M–Y": 2.45, "Y–H": 3.73, "X–H": 0.97}, "Bader_charges": {"M": 2.86, "X": -1.25, "Y": -0.74, "H": 0.62}, "Y's_neighbours_Å": "Nb 2.02, Nb 2.45", "other_bonds_changed": {"made": {"Nb–F(Y)": 1, "Nb–O": 2}}, "gap_at_Γ_eV": {"r²SCAN+rVV10": 3.15, "PBE0-D3(BJ)": 4.94}}, "atoms_about_M_at_the_top_Å": "Nb(M) 0.00 0.00 0.00; O 0.42 -0.89 -1.53; O 0.48 -1.44 1.07; O -1.96 -0.34 0.09; O 1.25 1.48 -0.75; O -1.12 1.64 -0.99; O(X) 0.56 1.02 1.90; H(H) 1.70 0.70 1.54; F(Y) 2.55 0.23 0.88; Nb 3.13 1.24 -1.19; Nb -0.12 1.60 3.61; O -0.91 -0.20 4.06; O 4.12 2.26 0.06; O 0.81 3.31 3.47; O 3.10 1.87 3.86", "rates": {"25 °C": {"log10_prefactor_per_s": 13.5, "log10_rate_once_there_per_s": -4.5, "log10_rate_at_1_bar_per_s": -4.5, "its_range_over_the_methods": [-6.5, -4.0], "free_energy_of_reaction_eV": -0.36}, "400 °C": {"log10_prefactor_per_s": 13.1, "log10_rate_once_there_per_s": 5.1, "log10_rate_at_1_bar_per_s": 3.9, "its_range_over_the_methods": [1.2, 3.9], "free_energy_of_reaction_eV": 0.2}, "900 °C": {"log10_prefactor_per_s": 13.0, "log10_rate_once_there_per_s": 8.4, "log10_rate_at_1_bar_per_s": 4.6, "its_range_over_the_methods": [3.0, 4.6], "free_energy_of_reaction_eV": 0.91}}}}, {"cell": 3, "atoms_M_and_X": [24, 94], "chosen_for": "a low top", "outcome": "Once put beside the bond, the molecule falls apart with no barrier. It was let go from a structure that the potential had relaxed with the molecule held together, which is no minimum, and which r²SCAN+rVV10 at 400 eV puts about 0.8 eV under the free gas. M and X stay bonded in the products.", "over_the_free_gas_and_the_bare_film_eV": {"products": {"r²SCAN+rVV10": -1.0, "r²SCAN": -0.81, "rev-vdW-DF2": -0.79, "PBE0-D3(BJ)": -0.73}}, "r²SCAN+rVV10": {"zero-point_energies_to_add_eV": {"products": 0.09}, "bare_film": {"M's_neighbours_Å": "O 1.79, O 1.93, O 1.97, O 2.00, O 2.07, O 2.34", "X's_neighbours_Å": "Nb 1.79, Nb 2.11", "angles_at_X_from_M_degrees": [144], "distances_Å": {"M–X": 1.79}, "Bader_charges": {"M": 2.87, "X": -1.08}, "gap_at_Γ_eV": {"r²SCAN+rVV10": 3.3, "PBE0-D3(BJ)": 5.09}}, "products": {"distances_Å": {"M–X": 2.06, "M–Y": 2.24, "Y–H": 2.7, "X–H": 0.97}, "Bader_charges": {"M": 2.91, "X": -1.25, "Y": -0.74, "H": 0.64}, "Y's_neighbours_Å": "Nb 2.12, Nb 2.24", "other_bonds_changed": {"made": {"Nb–F(Y)": 1, "Nb–O": 1}}, "gap_at_Γ_eV": {"r²SCAN+rVV10": 3.32, "PBE0-D3(BJ)": 5.11}}, "atoms_about_M_in_the_products_Å": "Nb(M) 0.00 0.00 0.00; O 0.12 -1.00 -1.54; O 1.11 1.48 -0.70; O(X) 0.33 -1.56 1.31; O 0.01 0.94 1.85; O -2.07 -0.47 0.13; O -1.22 1.48 -0.95; F(Y) 2.18 -0.50 -0.05; H(H) 0.73 -1.19 2.11; Nb 3.02 1.03 -1.26; O -0.59 -3.43 -0.19; Nb 0.65 -3.70 1.11; O -1.03 -0.37 4.05; O 2.49 -3.26 1.88; O -0.40 -3.83 2.70; O 4.48 -0.17 -1.63", "rates": {"25 °C": {"free_energy_of_reaction_eV": -0.5}, "400 °C": {"free_energy_of_reaction_eV": 0.04}, "900 °C": {"free_energy_of_reaction_eV": 0.74}}}}], "run_times": ["r²SCAN+rVV10 relaxation of the film alone, in VASP, 3 runs (105 atoms): 1,381 to 1,860 s each on 16 vCPUs (AMD EPYC).", "a search for the reaction's paths with the learned potential PET-MAD and D3(BJ), 3 runs (107 atoms): 8,825 to 11,963 s each on 8 vCPUs (AMD EPYC).", "r²SCAN+rVV10 search for the saddle and its two sides, in VASP, with the learned potential PET-MAD choosing the steps, 6 runs (107 atoms): 1,368 to 18,235 s each on 16 vCPUs (AMD EPYC, Intel Xeon).", "r²SCAN+rVV10 relaxation of the products, in VASP, with the learned potential PET-MAD choosing the steps, 7 runs (107 atoms): 429 to 903 s each on 16 vCPUs (AMD EPYC, Intel Xeon).", "r²SCAN+rVV10 relaxation of the film once the gas is taken out, in VASP, with the learned potential PET-MAD choosing the steps, 6 runs (105 atoms): 615 to 3,671 s each on 16 vCPUs (AMD EPYC, Intel Xeon).", "single points in r²SCAN+rVV10, then rev-vdW-DF2, then r²SCAN, then PBE0-D3(BJ), in VASP, 16 runs (2 to 107 atoms): 238 to 16,332 s each on 16 vCPUs (AMD EPYC, Intel Xeon).", "r²SCAN+rVV10 vibrations of the reacting atoms, by finite differences, in VASP, 18 runs (105 to 107 atoms): 1,287 to 3,808 s each on 16 vCPUs (AMD EPYC, Intel Xeon).", "r²SCAN+rVV10 single points with no spin, opposed spins and as a triplet, in VASP, 9 runs (107 atoms): 1,513 to 3,838 s each on 16 vCPUs (AMD EPYC, Intel Xeon).", "r²SCAN+rVV10 relaxation and vibrations of the free gas, in VASP (2 atoms): 341 s on 16 vCPUs (Intel Xeon)."]}